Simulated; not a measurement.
{"formula": "TlCaBiO4", "space_group": "Imma", "property": "electric field gradients and quadrupole couplings", "method": {"name": "r²SCAN", "program": "dft", "known_error": "In our tests on 74 crystals, 83 quadrupole couplings of various elements lay typically 10% from the measured ones, and within 25% four times in five, though small ones can be far off."}, "notes": ["The gradients are for atoms at rest. Vzz is the tensor's principal value of largest size. A coupling is the size of eQVzz/h, for the isotope's tabulated quadrupole moment Q (Stone, IAEA, INDC(NDS)-0833, 2021, and for Bi arXiv:2503.19488). A site's number counts its element's sites in the structure's order. The gradients are calculated with harder PAW data than usual, which can change the gradients at elements other than Bi by about a tenth.", "Spin–orbit coupling is left out, which can move the gradients at and beside Tl and Bi. In our tests it moved some heavy elements' by next to nothing, and Bi's in Bi₂Se₃ by over half.", "The remaining notes are on the crystal's structure and ground state.", "The gap in r²SCAN is typically 20 to 30% too narrow, by our tests."], "caution": "Some of these results are doubtful; see the notes after them.", "values": {"sites": {"Tl": {"Vzz_1e21_V_per_m2": -8.79, "asymmetry": 0.35}, "Ca": {"Vzz_1e21_V_per_m2": -0.21, "asymmetry": 0.84, "isotope": "43Ca", "quadrupole_coupling_size_MHz": 0.209, "highest_NQR_line_MHz": 0.041}, "Bi": {"Vzz_1e21_V_per_m2": -9.9, "asymmetry": 0.38, "Vzz_axis": "at 47° to its shortest bond (to O)", "isotope": "209Bi", "quadrupole_coupling_size_MHz": 101, "highest_NQR_line_MHz": 16.6}, "O1": {"Vzz_1e21_V_per_m2": -4.23, "asymmetry": 0.37, "isotope": "17O", "quadrupole_coupling_size_MHz": 2.62, "highest_NQR_line_MHz": 0.766}, "O2": {"Vzz_1e21_V_per_m2": 4.21, "asymmetry": 0.4, "isotope": "17O", "quadrupole_coupling_size_MHz": 2.61, "highest_NQR_line_MHz": 0.759}}}, "structure": {"cell": {"a": 6.852, "b": 6.924, "c": 9.787}, "sites": [["Tl", "4c", 0.25, 0.25, 0.25], ["Ca", "4e", 0, 0.25, 0.6221], ["Bi", "4a", 0, 0, 0], ["O", "8h", 0, 0.0236, 0.2427], ["O", "8i", 0.2367, 0.25, 0.0155]], "relaxed_in": "r²SCAN", "starting_structure": "a calculated one from the Alexandria database"}, "ground_state": {"method": "r²SCAN", "program": "dft", "energy_above_hull_meV_per_atom": 103, "magnetic_order": "none"}, "notes_on_the_results": {"notes": ["By Löwdin's projections, Bi's p orbital along the axis of Vzz holds 0.55 electrons, and the two across it 0.54 each on average. These counts move charge from anions to cations, so they compare only between sites with like neighbours, and to about 0.03 electron. In our tests an imbalance of under 0.2 electron followed the gradient poorly.", "Where the asymmetry is near 1, Vzz's sign and axis say little."]}, "run_times": {"this_property": ["r²SCAN single point with electric field gradients (14 atoms, 192 k-points, 800 eV cutoff): 70 s on 4 vCPUs (Intel Xeon).", "r²SCAN single point (14 atoms, 192 k-points): 35 s on 4 vCPUs (Intel Xeon).", "Together these used 7.0 vCPU-minutes."]}}